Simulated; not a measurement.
{"formula": "ZnGa2TeS3", "space_group": "P1", "property": "orbital make-up of the electronic states", "method": {"name": "r²SCAN, with Löwdin's projections of the states", "program": "our DFT code", "known_error": "In our tests on 61 crystals, our DFT code and VASP agreed within 0.05 eV on a centre and 1 point on a share nine times in ten, but another choice of orbitals often changes a share by 10 to 60% of itself, and typically moves a centre by 0.1 eV, or by 0.3 for an early metal's d and 0.7 for a metal's p."}, "notes": ["Our DFT code projects the states on free atoms' orbitals, made orthogonal by Löwdin's method, and our own script averages over energy, so counts and shares are approximate.", "A shell's centre is the mean energy of the middle 80% of its filled states, over all its element's atoms, and its marks are the means around their 10% and 90% points. Its count includes its share of the bonds, so a formally empty shell has one too.", "In our tests against measurement (in arXiv:1505.05245 and arXiv:2007.11150), r²SCAN put the d states of Zn and Cd 1.6 to 3.2 eV too high.", "Energies are from the valence-band top, and states are counted down to −17 eV. A shell may have gaps between its marks, so its centre is a mean and needn't be a level. Weight in a distant band can pull a mark far out, and the centre too.", "The shares of the highest filled and the lowest empty state are means over any states that are degenerate with them. Those within 0.3 eV can differ, since a flatter band nearby can outweigh that state.", "The rest of the states lies in shells that aren't named, such as most elements' outer s, or in no orbital, as between the atoms. At the lowest empty state it is so large that the named shells are a poor description. Most metals' empty p shells aren't projected on, so their neighbours' counts and shares take in part of that weight.", "These states are calculated without spin–orbit coupling, which would split Te 5p.", "The remaining notes are on the crystal's structure and ground state.", "The gap in r²SCAN is typically 20 to 30% too narrow, by our tests."], "values": {"filled_shells": {"Zn 3d": {"electrons_per_atom": 10.0, "centre_eV": -6.57, "lower_mark_eV": -6.9, "upper_mark_eV": -5.9}, "Ga 4s": {"electrons_per_atom": 1.0, "centre_eV": -7.53, "lower_mark_eV": -13.4, "upper_mark_eV": -4.1}, "Ga 4p": {"electrons_per_atom": 1.7, "centre_eV": null, "lower_mark_eV": null, "upper_mark_eV": -1.7}, "Te 5s": {"electrons_per_atom": 1.7, "centre_eV": -10.46, "lower_mark_eV": -11.2, "upper_mark_eV": -5.3}, "Te 5p": {"electrons_per_atom": 4.4, "centre_eV": -1.93, "lower_mark_eV": -5.1, "upper_mark_eV": -0.4}, "S 3p": {"electrons_per_atom": 4.7, "centre_eV": -2.88, "lower_mark_eV": -6.1, "upper_mark_eV": -0.9}}, "shares_within_0.3_eV_of_the_valence_band_top_percent": {"Te 5p": 50, "S 3p": 39, "Ga 4p": 4, "Te 5s": 2, "Zn 3d": 1, "Ga 4s": 1, "the rest": 3}, "shares_within_0.3_eV_of_the_conduction_band_bottom_percent": {"Ga 4s": 29, "S 3p": 15, "Ga 4p": 8, "Te 5p": 7, "Te 5s": 2, "the rest": 38}, "shares_of_the_highest_filled_state_percent": {"Te 5p": 46, "S 3p": 45, "Ga 4p": 3, "Te 5s": 2, "Zn 3d": 1, "the rest": 3}, "shares_of_the_lowest_empty_state_percent": {"Ga 4s": 31, "S 3p": 12, "Te 5p": 7, "Te 5s": 4, "Ga 4p": 3, "the rest": 44}}, "structure": {"cell": {"a": 5.481, "b": 5.557, "c": 6.489, "alpha": 112.6, "beta": 112.85, "gamma": 92.03}, "sites": [["Zn", "1a", 0, 0, 0], ["Ga", "1a", 0.5234, 0.4839, 0.0059], ["Ga", "1a", 0.7853, 0.2654, 0.5238], ["Te", "1a", 0.3832, 0.8587, 0.2974], ["S", "1a", 0.1449, 0.1357, 0.7565], ["S", "1a", 0.6459, 0.6112, 0.7554], ["S", "1a", 0.8855, 0.3678, 0.2513]], "relaxed_in": "r²SCAN", "starting_structure": "a calculated one from the Open Quantum Materials Database"}, "ground_state": {"method": "r²SCAN", "program": "our DFT code", "energy_above_hull_meV_per_atom": 31, "magnetic_order": "none"}, "notes_on_the_results": {"notes": ["Part of Ga 4p lies far down, among the s bands, which pull its lower mark down to −12.9 eV, and can pull its centre too, which comes out at −5.87 eV, so neither is given as a value."]}, "run_times": {"this_property": ["Our DFT code, r²SCAN single point with density of states (7 atoms, 5×5×5 k-mesh, 11×11×11 k-mesh for the density of states): 50 s on 16 vCPUs (AMD EPYC)."]}}